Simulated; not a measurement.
{"material": "amorphous Si₆₂B₂₆Li₁₂ oxide", "nominal_atomic_percent": {"B": 9.67, "Li": 4.46, "O": 62.83, "Si": 23.05}, "how_its_cells_were_made": "The learned potential PET-MAD-S 1.6 cooled 6 melts of about 100 atoms (starting temperature 4300 to 4500 K) at 120 K/ps, with its pressure corrected to DFT's, to 45% of their starting temperature, and then to 300 K in a few ps. VASP, in r²SCAN+rVV10 without spin, then relaxed each glass's atoms and volume at 0 K. Springs kept the hot anions from pairing. So fast a quench leaves more disorder than a real glass has, and the composition may really crystallise or unmix.", "caution": "Some of these results are doubtful; see the notes after them.", "cell": "Number 6 of 6. One cell's values scatter about the glass's.", "atoms_in_the_cell": {"B": 10, "Li": 4, "O": 63, "Si": 23}, "structure": {"method": "A learned potential's quench, last relaxed in r²SCAN+rVV10 by our DFT code.", "cubic_cell_side_angstrom": 11.209, "positions_angstrom": {"B": [[3.36, 1.16, 6.68], [0.32, 5.91, 3.06], [9.59, 5.14, 1.82], [8.84, 7.55, 5.88], [7.84, 2.65, 4.38], [2.64, 2.33, 10.78], [3.31, 7.67, 6.43], [9.4, 0.71, 0.99], [6.86, 3.68, 7.7], [10.26, 3.3, 4.82]], "Li": [[5.13, 7.36, 7.84], [6.1, 8.86, 4.84], [5.05, 10.04, 6.72], [1.63, 5.03, 5.37]], "O": [[10.2, 5.52, 8.64], [1.54, 5.58, 9.39], [8.91, 6.29, 6.43], [8.8, 2.75, 10.03], [0.51, 10.61, 6.51], [0.18, 1.08, 8.4], [2.21, 10.64, 4.62], [4.99, 3.46, 4.36], [1.63, 5.74, 3.39], [7.02, 2.06, 5.28], [10.88, 8.45, 11.16], [7.77, 4.61, 8.07], [0.62, 3.61, 7.96], [6.29, 3.37, 10.71], [3.78, 6.53, 10.3], [9.24, 2.55, 4.59], [5.21, 4.08, 1.84], [3.73, 3.02, 11.17], [10.9, 9.69, 8.85], [6.83, 10.16, 6.17], [10.85, 6.98, 3.58], [8.78, 6.14, 2.28], [10.91, 5.01, 2.23], [6.15, 10.33, 1.07], [1.6, 10.65, 2.05], [5.92, 7.9, 9.86], [2.31, 2.0, 6.89], [9.23, 11.08, 7.35], [11.14, 3.83, 10.49], [9.39, 8.69, 2.19], [6.83, 2.46, 8.32], [7.0, 0.86, 10.44], [1.36, 10.47, 10.64], [4.57, 1.59, 6.23], [3.99, 6.66, 2.86], [8.12, 7.02, 8.91], [1.87, 1.63, 0.47], [1.77, 8.15, 9.56], [0.04, 3.98, 5.07], [3.3, 6.86, 7.77], [4.2, 8.59, 0.59], [5.79, 6.61, 1.0], [5.94, 3.91, 6.72], [2.18, 8.61, 6.5], [8.58, 7.69, 4.54], [2.35, 2.3, 9.44], [7.52, 9.57, 8.63], [8.15, 0.86, 1.57], [10.2, 1.8, 0.8], [8.97, 8.63, 6.67], [4.04, 10.08, 2.82], [9.1, 4.26, 0.92], [2.09, 8.36, 3.37], [6.27, 5.71, 3.51], [5.64, 1.64, 1.35], [9.81, 10.7, 0.57], [3.7, 11.06, 0.46], [7.41, 3.4, 3.34], [3.21, 11.01, 6.92], [2.92, 6.65, 5.37], [4.59, 8.26, 6.29], [8.25, 8.65, 11.01], [6.14, 8.32, 3.07]], "Si": [[2.59, 6.8, 9.21], [7.5, 8.32, 9.63], [5.18, 3.03, 0.64], [5.6, 6.93, 2.63], [5.95, 4.18, 3.25], [9.33, 7.41, 3.15], [6.74, 0.59, 0.82], [0.26, 4.67, 9.14], [9.85, 3.16, 11.2], [5.57, 2.72, 5.67], [7.25, 2.36, 9.88], [4.59, 9.98, 1.3], [4.94, 7.36, 11.07], [8.06, 9.93, 7.12], [2.01, 10.14, 6.15], [0.64, 9.17, 10.05], [10.77, 10.91, 7.78], [2.09, 0.04, 0.62], [1.34, 2.19, 8.19], [9.56, 9.1, 0.64], [2.47, 9.92, 3.22], [8.77, 5.88, 8.01], [2.73, 6.92, 3.78]]}}, "density": {"method": "The volume that VASP's r²SCAN+rVV10 gave after the learned potential's quench.", "known_error": "It was 4% from the measured density (root mean square) in 45 oxide glasses and dense films.", "g_per_cm3": 2.11}, "thermal_conductivity": {"method": "Calculated by the harmonic theory of Allen and Feldman, in r²SCAN+rVV10 without spin, by our plane-wave PAW DFT code. That relaxed the cell's atoms again at its volume, to 0.003 eV/Å, and found its force constants by perturbation theory, at 500 eV and Γ. They were interpolated to 4×4×4 wavevectors, with the long-ranged forces of the Born charges. A mode's diffusivity sums its couplings to the others by the heat flux, and we gave that sum's delta function a Gaussian's standard deviation of 1.6 meV, which is four spacings of the lower half of the modes. The modes have Bose–Einstein statistics, and the structure is frozen at every temperature. Anharmonicity, the long free paths of sound waves, any electrons' heat and a film's interfaces are left out.", "known_error": "It usually reads low, and it failed its check on films. For about 55 bulk oxide glasses at room temperature, it gave a median 0.8 of the measured value, and 0.65 to 1.1 for eight in ten. About a quarter of those were measured as diffusivities, which we multiplied by our own heat capacities. For 19 oxide and nitride films the median was 0.8 too, but that range was 0.5 to 1.6, and it predicted the changes between one laboratory's films no better than assuming none. In–Zn and In–Ga–Zn oxides read 0.45 to 0.75, and no oxide of Hf or Zr could be checked. Other temperatures are nearly unchecked, and the cold values can be much lower still, as Si₃N₄'s was at 100 K.", "cautions": ["Some of these results are doubtful; see the notes after them."], "at_300_k_w_per_m_k": 0.782, "along_x_y_and_z_at_300_k_w_per_m_k": [0.819, 0.722, 0.807], "by_temperature_w_per_m_k": {"100 K": 0.398, "150 K": 0.545, "200 K": 0.649, "250 K": 0.725, "300 K": 0.782, "400 K": 0.863, "500 K": 0.915, "600 K": 0.95}, "notes_on_the_results": {"cautions": ["In this cell, some interpolated modes away from Γ are imaginary, and are left out."]}}, "dielectric_response": {"method": "Perturbation theory in r²SCAN+rVV10 by our DFT code, on a shifted 2×2×2 mesh, with the ions' part from the harmonic modes at Γ. One soft mode can dominate that part in a cell.", "known_error": "These weren't themselves checked against measurements. In 356 oxide cells both constants were a median 2% above those of a method in VASP, whose static constant erred by about 25% against measured oxides. That one was 1.6 to 1.8 times too high for five of nine films with much La or Zr, and only 0.4 to 0.6 of the four highest measured constants, those of Nb₂O₅, SrTa₂O₆, LaLuO₃ and a bismuth borate.", "electronic_dielectric_constant": 2.16, "static_dielectric_constant": 4.04, "mean_born_charges_e": {"B": 2.17, "Li": 1.04, "O": -1.57, "Si": 3.18}}, "notes_on_the_results": {"caution": ["In this cell, as last relaxed in r²SCAN+rVV10 by our DFT code, boron has only two neighbours within 2 Å at 1 of 10 sites. The learned potential's fast quench often leaves such atoms, which a real glass needn't have. In r²SCAN+rVV10, cells with them typically have a harmonic mode at 1,800 to 2,100 cm⁻¹, which cells without them lack."]}, "run_times": ["r²SCAN+rVV10 relaxation, perturbation theory with a field and Allen–Feldman sums in our DFT code (100 atoms): 409 s on 16 vCPUs (AMD EPYC)."]}